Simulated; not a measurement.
{"step": "MoOBr4* → MoOBr3* + Br*", "face": "tetragonal MoSi₂(112)", "about": "Part of a network of reactions for the thermal atomic layer deposition of MoSi2 on itself. The slab was cut from the crystal at rev-vdW-DF2's lattice (a = 3.215, c = 7.867 Å), and is 8.3 Å thick, with its lowest 57% of atoms held and Si outermost. In rev-vdW-DF2 it had the lowest surface energy of 19 endings of 9 low-index faces that aren't polar, each in its smallest cell, at chemical potentials midway between those of the film's equilibria with its two neighbouring solids. In rev-vdW-DF2's tests of this slab with Cl, CO and an adatom, a finer k-mesh than the energies' moved an energy of adsorption by up to 0.02 eV (1.8%), a wider cell (where the site was the same) by 0.03 eV (2.3%), and more held layers by 0.09 eV (7.4%), where the percentages are of those energies' mean size. Its outer atoms shift off their symmetric places, in patterns that lie within 0.02 eV a cell of one another. The film is taken to be this form of the crystal, though it may grow in another, or be amorphous.", "method": "Plane-wave PAW DFT in our DFT code. rev-vdW-DF2 made the structures and vibrations, from starts that learned potentials proposed, and r²SCAN+rVV10, optB88-vdW and RPBE are single points on those structures. optB88-vdW is close kin to rev-vdW-DF2, so their agreement shows little, and RPBE has no dispersion, so it binds large fragments too weakly. A star marks what is adsorbed. Each fragment is alone in its cell on a clean face, where a film that grows is crowded and rough. Energies are electronic, with no zero-point energy unless they say so. The slab is Mo24Si60, with its lowest 48 atoms held, in a cell of 1.24 nm² by 25 Å, with a dipole correction. Its k-mesh is 2×2 shifted for structures and 3×3 for energies, which are extrapolated from a Gaussian smearing of 0.2 eV. Each energy had a search for lower electronic states. rev-vdW-DF2's also tested for a magnet, and the other methods have spin only where it found one. Wavenumbers are with the slab held still, so by the reduced mass the stretch of a bond to one of its atoms is too low, by up to about half where that atom is much the lighter. Reactants and products are each at their lowest found, and apart, from runs that aren't among those timed here. Free molecules and solids were relaxed in rev-vdW-DF2 too, in cells and meshes of their own, and each method has one cutoff for them and the slab. Atoms count as bonded within 1.22 times the sum of their covalent radii plus 0.1 Å, and hollows of different stacking aren't told apart.", "search": "The learned potential PET-MAD began 18 scans and 40 guesses with the bonds half made, and refined the lowest, which it also tried at 24 other places. Another learned potential climbed from 32 copies of the lowest tops. DFT tried 4 of the lowest paths, and a lower one may exist. Moves between sites and conformers are taken to be faster than the step. One calculator jumped between all these structures, which is the likely cause of any warning on its trajectory's energy.", "known_errors": ["Against 15 barriers of small molecules on Ru, Rh, Ir and NiAl, derived from measurements (three are those of functionals that match molecular beams, one of them RPBE), the mean absolute error was 0.41 eV (46% of the mean size) in rev-vdW-DF2, 0.50 (55%) in r²SCAN+rVV10, 0.35 (39%) in optB88-vdW and 0.16 (18%) in RPBE. On average rev-vdW-DF2 put the 7 from the gas 0.56 eV (77%) too low, the 5 splittings on the surface 0.29 eV (31%) too low and the 3 recombinations 0.28 eV (22%) too high. In rev-vdW-DF2, 29 differences between them of over 0.2 eV (0.87 on average) were 58% off, and 86% had the right sign. So rev-vdW-DF2 missed our pass mark (0.2 eV and 25%, with differences under 50% off and 85% right in sign). RPBE met it. Trends between faces are barely tested. No measured case had a halogen, a precursor or a large ligand, or was on Mo or a silicide.", "In all 26 whole reactions that were checked against tabulated enthalpies (of metal halides, carbonyls and RuO₄), all four methods put the way from the gaseous precursor to the film too far uphill, by a mean 1.6 to 1.9 eV a molecule (47% to 57% of the mean size). Their spread doesn't show this error, and how it's shared among the steps is unknown.", "A random 162 steps were searched again on PET-MAD alone, about three times as hard and from another seed. In rev-vdW-DF2 its top was over 0.1 eV lower (about 14% of a typical barrier) in 24, and that much higher in 11. Only 10 of the lower ones were converged saddles that lead to the products, and those were at most 0.5 eV lower.", "As a test of the program alone, VASP made r²SCAN+rVV10 single points on the same structures for 1099 steps of smaller fragments without spin. Its barriers differed from our DFT code's by a mean 0.004 eV (0.6% of their mean size), and by at most 0.03."], "outcome": "The top is a saddle that was converged on DFT's forces, with a negative curvature along its mode. DFT relaxations from its two sides gave the structures before and after it. Those could stop at 0.05 eV/Å, so either may be a shelf and no true minimum.", "top_above_the_reactants_eV": {"rev-vdW-DF2": 0.1, "r²SCAN+rVV10": 0.15, "optB88-vdW": 0.21, "RPBE": 0.11, "range": "0.11 eV, 77% of their mean size (0.11 eV without RPBE)"}, "top_above_the_free_molecule_eV": {"rev-vdW-DF2": -3.35, "r²SCAN+rVV10": -3.84, "optB88-vdW": -3.34, "RPBE": -1.75, "range": "2.09 eV, 68% of their mean size (0.50 eV without RPBE)", "signs": "agree"}, "reaction_energy_eV": {"rev-vdW-DF2": -1.45, "r²SCAN+rVV10": -1.51, "optB88-vdW": -1.32, "RPBE": -1.36, "range": "0.19 eV, 13% of their mean size (0.19 eV without RPBE)", "signs": "agree"}, "rates": {"about": "By transition-state theory, at kT/h over the highest in free energy of the top and the two sides, with no tunnelling, diffusion or count of equivalent paths. Where two fragments meet, a constant is per site, and is to be multiplied by both coverages. The adsorbate's atoms vibrate harmonically on a rigid slab, with imaginary modes and those under 50 cm⁻¹ raised to that, which understates the entropy of what is loosely bound.", "°C": [200, 300, 400], "forward": {"rev-vdW-DF2_zero_point_change_to_the_top_eV": -0.01, "rev-vdW-DF2_prefactor_over_the_top_at_300_°C_per_s": "4.5e+12", "log10_rate_constant_per_s": {"rev-vdW-DF2": [11.6, 11.8, 12.0], "r²SCAN+rVV10": [11.1, 11.4, 11.6], "optB88-vdW": [10.5, 10.9, 11.2], "RPBE": [11.5, 11.8, 11.9], "range": [1.1, 0.9, 0.8], "range_without_RPBE": [1.1, 0.9, 0.8]}}, "backward": {"rev-vdW-DF2_zero_point_change_to_the_top_eV": -0.01, "rev-vdW-DF2_prefactor_over_the_top_at_300_°C_per_s": "3.1e+12", "log10_rate_constant_per_s": {"rev-vdW-DF2": [-4.0, -1.1, 0.9], "r²SCAN+rVV10": [-5.1, -2.0, 0.1], "optB88-vdW": [-3.8, -0.9, 1.1], "RPBE": [-3.1, -0.4, 1.5], "range": [2.0, 1.6, 1.4], "range_without_RPBE": [1.3, 1.1, 1.0]}}, "from_the_gas": {"about": "Of an ideal gas that is trapped at every collision, and then either leaves or takes this step, on 15 sites a nm².", "collisions_per_site_and_s_at_10_Pa": [3900.0, 3500.0, 3300.0], "log10_chance_per_collision": {"rev-vdW-DF2": [0.0, 0.0, 0.0], "r²SCAN+rVV10": [0.0, 0.0, 0.0], "optB88-vdW": [0.0, 0.0, 0.0], "RPBE": [0.0, 0.0, 0.0], "range": [0.0, 0.0, 0.0], "range_without_RPBE": [0.0, 0.0, 0.0]}}}, "in_rev-vdW-DF2": {"apart": {"MoOBr4*": "Mo to 1 Mo and 3 Si; Br to 1 Si (×3); O to 1 Si", "MoOBr3*": "Mo to 2 Mo and 5 Si; Br to 1 Si (×3); O to 1 Mo and 2 Si", "Br*": "Br to 1 Si"}, "along_the_path": {"before": {"eV_against_the_top_on_the_structures_mesh": -0.01, "parting_Mo1–Br3_Å": 2.97, "bonded": "Mo to 1 Mo and 3 Si; Br to 1 Si (×3); O to 1 Si"}, "top": {"eV_against_the_top_on_the_structures_mesh": 0.0, "parting_Mo1–Br3_Å": 3.03, "bonded": "Mo to 1 Mo and 3 Si; Br to 1 Si (×3); O to 1 Si"}, "after": {"eV_against_the_top_on_the_structures_mesh": -1.79, "parting_Mo1–Br3_Å": 4.87, "bonded": "Mo to 2 Mo and 5 Si; Br to 1 Si (×3); O to 1 Si"}}, "at_the_top": {"bonds_to_the_slab_Å": {"Mo1–Si(s)": [2.56, 2.98, 3.0], "Mo1–Mo(s)": [3.33], "Br2–Si(s)": [2.36], "Br3–Si(s)": [2.39], "Br4–Si(s)": [2.34], "O6–Si(s)": [1.64]}, "own_bonds_Å": {"Mo1–Br2": 2.95, "Mo1–Br3": 3.03, "Mo1–Br4": 2.71, "Mo1–Br5": 2.57, "Mo1–O6": 2.02}, "bader_charge_e": -2.11, "bader_charges_e": {"Mo1": 1.17, "Br2": -0.51, "Br3": -0.52, "Br4": -0.52, "Br5": -0.4, "O6": -1.33}, "work_function_eV": {"clean": 4.58, "with_it": 5.33}, "d_band_centre_of_the_bonded_atoms_when_clean_eV": -0.28, "moment_of_the_cell_μB": 0.65, "largest_move_of_a_slab_atom_Å": 0.36, "wavenumbers_cm-1": "43i 38 45 51 65 69 81 93 104 123 143 165 174 183 186 208 422 666", "structure_Å": "Mo1 0.00 0.00 1.34; Br2 0.30 2.80 2.24; Br3 2.88 0.21 2.27; Br4 0.42 -2.52 2.23; Br5 -0.11 0.10 3.90; O6 -1.99 0.26 1.57; Si(s) -0.23 -0.49 -1.61; Mo(s) -0.98 1.93 -1.20; Si(s) 1.39 1.13 -0.49; Si(s) -2.66 0.49 0.09; Si(s) 0.65 3.59 0.05; Si(s) 3.84 0.36 0.09; Si(s) 0.86 -3.08 0.00"}}, "notes": ["Past the top further bonds part, to give MoOBr* + 3 Br*, so the path doesn't end at the equation's products, and any backward rate follows only from detailed balance.", "No barrier was sought between the gas and its adsorbed state."], "doubts": ["Some of these results are doubtful; see the notes after them."], "notes_on_the_results": {"doubts": ["MoOBr4* moves an atom of the slab by 1.15 Å, so it doesn't simply lie on the face as that was cut."]}, "run_times": ["a search for a fragment's poses with the learned potential PET-MAD (90 atoms): 840 s on 16 vCPUs (AMD EPYC).", "a search for a step's saddles with the learned potential PET-MAD (90 atoms): 1,388 s on 16 vCPUs (AMD EPYC).", "rev-vdW-DF2 search for a saddle and its ends in our DFT code, with the learned potential PET-MAD choosing the steps, 2 runs (90 atoms): 753 to 2,666 s each on 16 vCPUs (AMD EPYC).", "rev-vdW-DF2 relaxation of a slab in our DFT code (84 atoms): 23 s on 16 vCPUs (AMD EPYC).", "rev-vdW-DF2 single point on a slab in our DFT code, with a search for lower electronic states, 3 runs (84 to 90 atoms): 16 to 373 s each on 16 vCPUs (AMD EPYC).", "r²SCAN+rVV10 single point on a slab in our DFT code, with a search for lower electronic states, 2 runs (84 to 90 atoms): 92 to 392 s each on 16 vCPUs (AMD EPYC).", "optB88-vdW single point on a slab in our DFT code, with a search for lower electronic states, 2 runs (84 to 90 atoms): 29 to 190 s each on 16 vCPUs (AMD EPYC).", "RPBE single point on a slab in our DFT code, with a search for lower electronic states, 2 runs (84 to 90 atoms): 41 to 194 s each on 16 vCPUs (AMD EPYC).", "searches for saddles and their ends with a learned potential, and not DFT (90 atoms): 31 s on one shared H100.", "rev-vdW-DF2 force constants of an adsorbate by finite differences in our DFT code (90 atoms): 881 s on 16 vCPUs (AMD EPYC)."]}